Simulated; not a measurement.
{"formula": "NaCdPO4", "space_group": "Pnma", "property": "spontaneous polarisation and its reversal", "method": {"name": "the symmetry of the structure as r²SCAN relaxed it, within 0.03 Å", "program": "dft", "known_error": "A shallow polar well can be lost in this method, as that of SbSI, a real ferroelectric, was in our tests."}, "notes": ["The remaining notes are on the crystal's structure and ground state.", "The gap in r²SCAN is typically 20 to 30% too narrow, by our tests."], "structure": {"cell": {"a": 10.859, "b": 6.512, "c": 5.042}, "sites": [["Na", "4a", 0, 0, 0], ["Cd", "4c", 0.2149, 0.25, 0.4824], ["P", "4c", 0.3975, 0.25, 0.9302], ["O", "4c", 0.0306, 0.25, 0.677], ["O", "4c", 0.3946, 0.25, 0.2339], ["O", "8d", 0.1698, 0.5615, 0.3064]], "relaxed_in": "r²SCAN", "starting_structure": "a measured one from the Crystallography Open Database"}, "values": {"spontaneous_polarisation_μC_per_cm2": 0}, "ground_state": {"method": "r²SCAN", "program": "dft", "energy_above_hull_meV_per_atom": 0, "magnetic_order": "none"}, "notes_on_the_results": {"notes": ["The polar starting structure relaxes into one that isn't polar, and so has nothing to reverse.", "The remaining notes are on the crystal's structure and ground state.", "The crystal's relaxation began in space group Pna2_1 with 28 atoms in the primitive cell, and ended within 0.03 Å of the higher symmetry of space group Pnma."]}}